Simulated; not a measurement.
{"formula": "KNaMg2Si4O10F2", "space_group": "C2/m", "property": "lattice thermal conductivity", "of": {"temperature_K": 300}, "method": {"name": "the phonons' Boltzmann equation with three-phonon, four-phonon and isotope scattering, and wave-like tunnelling between branches, on forces from r²SCAN", "program": "The DFT code, phono3py 4.13 and FourPhonon 1.3, with our own scripts for the force constants", "known_error": "In our test of r²SCAN near 300 K on 44 crystals that are bonded in three dimensions, it lay typically 13% above single crystals' measured values and 50% above polycrystals', and one in ten was off by a factor of 2."}, "notes": ["The crystal is taken as perfectly ordered, and any mixing of its elements on one kind of site, as in a solid solution, would usually lower the conductivity, and greatly if their masses differ widely.", "The conductivity is a mean over directions, for the perfect lattice as it is at 0 K, whether or not that survives to this temperature.", "The force constants were fitted to the forces in 70 randomly displaced supercells, with Born charges found by perturbation theory with r²SCAN.", "The strongest bonds set the cubic forces' share, which says little of a loosely held atom.", "The carriers' medians are weighted by the heat that each mode carries, and that of the free path needn't be the product of the other two. These medians follow whichever modes still carry the heat, so more scattering can raise them.", "The carriers' speed along a direction is only its part that way, and the figures that name no direction are of the mean.", "Branches are counted from the lowest at each wavevector.", "The phonons' mesh has 350 wavevectors, and a listed mode's share of the heat is that of all its equivalent wavevectors together. The modes nearest Γ also stand for the longer waves that the mesh misses, so their shares, and those of the lowest frequencies, depend on the mesh. The four-phonon rates are sampled at random, so the lifetime and share of a mode that is scattered mostly that way can be far off.", "Tunnelling between branches is in the conductivity, and is left out of the shares of the heat and of the medians.", "An element's sites are numbered in the order in which the structure lists them.", "Wavevectors q are in the reciprocal axes of the conventional cell.", "The remaining notes are on the crystal's structure and ground state.", "The gap in r²SCAN is typically 20 to 30% too narrow, by our tests."], "caution": "Some of these results are doubtful; see the notes after them.", "values": {"conductivity_W_per_m_K": 7.8, "conductivity_by_axis_W_per_m_K": {"a": 12, "b": 11, "c": 1.3}, "principal_conductivities_W_per_m_K": [0.91, 11, 12], "isotopically_pure_conductivity_W_per_m_K": 7.9, "conductivity_in_100_nm_grains_W_per_m_K": 6.8, "conductivity_by_axis_within_one_100_nm_grain_W_per_m_K": {"a": 9.8, "b": 9.8, "c": 1.0}, "frequency_below_which_heat_is_carried_in_100_nm_grains_cm-1": {"50%": 160, "90%": 335}, "percent_of_heat_by_the_lowest_three_branches_in_100_nm_grains": 16, "lattice_thermal_diffusivity_mm2_per_s": 3.4, "isochoric_heat_capacity_MJ_per_m3_K": 2.31, "heat_carriers": {"median_free_path_nm": 9.4, "median_speed_km_per_s": 4.0, "median_lifetime_ps": 2.2, "percent_of_heat_capacity_that_carries_half_the_heat": 4.9}, "heat_carriers_along_the_best_direction": {"median_speed_km_per_s": 3.5, "median_lifetime_ps": 2.2, "percent_of_heat_capacity_that_carries_half_the_heat": 2.8}, "heat_carriers_along_the_worst_direction": {"median_speed_km_per_s": 2.0, "median_lifetime_ps": 11, "percent_of_heat_capacity_that_carries_half_the_heat": 0.12}, "frequency_below_which_heat_is_carried_cm-1": {"50%": 148, "90%": 316}, "percent_of_heat_by_frequency_cm-1": {"0 to 50": 14, "50 to 100": 10, "100 to 150": 28, "150 to 200": 13, "200 to 250": 15, "250 to 300": 10, "300 to 350": 4, "350 to 400": 2, "400 to 450": 1, "over 450": 5}, "percent_of_heat_by_branch": {"1": 8, "2": 10, "3": 5, "4": 7, "5": 7, "6": 7, "7 to 60": 57}, "modes_that_carry_the_most_heat": [{"branch": 2, "at": "q = (1/7, 0, 0)", "equivalent_wavevectors": 2, "frequency_cm-1": 46, "speed_km_per_s": 4.9, "lifetime_ps": 40, "percent_of_heat": 3.1}, {"branch": 2, "at": "q = (1/7, 0, −1/5)", "equivalent_wavevectors": 2, "frequency_cm-1": 47, "speed_km_per_s": 4.9, "lifetime_ps": 18, "percent_of_heat": 1.2}, {"branch": 2, "at": "q = (1/7, 0, 1/5)", "equivalent_wavevectors": 2, "frequency_cm-1": 46, "speed_km_per_s": 4.8, "lifetime_ps": 21, "percent_of_heat": 1.1}, {"branch": 3, "at": "q = (0, 0, 1/5)", "equivalent_wavevectors": 2, "frequency_cm-1": 31, "speed_km_per_s": 4.3, "lifetime_ps": 26, "percent_of_heat": 1.1}, {"branch": 1, "at": "q = (1/7, 1/5, 0)", "equivalent_wavevectors": 4, "frequency_cm-1": 40, "speed_km_per_s": 4.3, "lifetime_ps": 11, "percent_of_heat": 1.0}, {"branch": 2, "at": "q = (0, 1/5, 0)", "equivalent_wavevectors": 2, "frequency_cm-1": 34, "speed_km_per_s": 3.9, "lifetime_ps": 22, "percent_of_heat": 0.9}, {"branch": 3, "at": "q = (0, 1/5, 1/5)", "equivalent_wavevectors": 4, "frequency_cm-1": 67, "speed_km_per_s": 7.6, "lifetime_ps": 3.4, "percent_of_heat": 0.8}, {"branch": 1, "at": "q = (1/7, 0, 0)", "equivalent_wavevectors": 2, "frequency_cm-1": 29, "speed_km_per_s": 4.3, "lifetime_ps": 13, "percent_of_heat": 0.8}], "heat_capacity_weighted_anharmonic_linewidth_percent_of_frequency": 1.7, "cubic_forces_at_classical_thermal_displacements_percent_of_harmonic": 14, "four_phonon_percent_of_heat_carrying_phonons_scattering": 16, "tunnelling_percent_of_conductivity": 10}, "structure": {"cell": {"a": 5.291, "b": 9.079, "c": 10.238, "beta": 101.25}, "sites": [["K", "2a", 0, 0, 0], ["Na", "2d", 0, 0.5, 0.5], ["Mg", "4h", 0, 0.1659, 0.5], ["Si", "8j", 0.0816, 0.33, 0.2259], ["O", "4i", 0.447, 0, 0.8307], ["O", "8j", 0.1407, 0.3187, 0.3833], ["O", "8j", 0.1909, 0.2473, 0.8403], ["F", "4i", 0.0945, 0, 0.3913]], "relaxed_in": "r²SCAN", "starting_structure": "a calculated one from the Materials Project"}, "ground_state": {"method": "r²SCAN", "program": "dft", "energy_above_hull_meV_per_atom": 0, "magnetic_order": "none"}, "notes_on_the_results": {"notes": ["The direction of the lowest principal value lies along the normal to a and b.", "The conductivity would be 29% higher without four-phonon scattering, and 6% lower in the relaxation-time approximation.", "Our own correction for the longest sound waves, which phono3py's mesh samples poorly, gives 6% of the conductivity.", "The grains' walls are taken to scatter every phonon. The conductivity in grains includes 0.78 W/(m K) of tunnelling, which was calculated again with the walls' scattering added to the modes' widths. The values by axis within one grain include tunnelling.", "Tunnelling isn't calculated again for the mean values without four-phonon scattering and with one isotope of each element, but is held at 0.78 W/(m K).", "By the fitted force constants, the lowest optical mode at Γ is 77 cm⁻¹, moving the atoms mostly along a, with 87% of its kinetic energy on K; and the lowest mode of the waves that double the cell, at q = (0, 0, 1/2), is 12 cm⁻¹, moving the atoms mostly along b, with 42% of its kinetic energy on O (18% on O3 and 16% on O2), 29% on Si and 13% on Mg. Under 40 cm⁻¹ the fit can be off by tens of cm⁻¹, and can hide a weak instability. A mode can be low because its atoms are heavy, so these shares needn't show which atom is held most loosely.", "In its harmonic spectrum, by frozen waves, a mode at Γ or on the zone's boundary is too soft, beside the calculation's noise, to be sure of its frequency or that it's real."]}, "run_times": {"this_property": ["Drawing of randomly displaced supercells: 2 s on 4 vCPUs (AMD EPYC).", "r²SCAN single point, 66 runs: from 7 s (60 atoms, 2×2×2 k-mesh) to 22 s (100 atoms, 2×2×2 k-mesh) on 16 vCPUs (AMD EPYC), summing to 12 min.", "r²SCAN single point, 8 runs (60 atoms, 6 k-points): 15 to 19 s each on 4 vCPUs (AMD EPYC), summing to 2.2 min.", "r²SCAN DFPT permittivity and Born charges with their ground state (20 atoms, 45 k-points, further k-points of its own for the field's response): 14 s on 16 vCPUs (AMD EPYC).", "phono3py and FourPhonon, phonon Boltzmann transport with three-phonon scattering and randomly sampled four-phonon processes, after a fit of force constants to given forces (20 atoms, 350 three-phonon q-points): 5.7 min on 16 vCPUs (Intel Xeon).", "Together these used 5.0 vCPU-hours."]}}